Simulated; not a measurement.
{"formula": "Sc3SnB", "space_group": "Pm-3m", "property": "orbital make-up of the electronic states", "method": {"name": "r²SCAN, with Löwdin's projections of the states", "program": "our DFT code", "known_error": "In our tests on 61 crystals, our DFT code and VASP agreed within 0.05 eV on a centre and 1 point on a share nine times in ten, but another choice of orbitals often changes a share by 10 to 60% of itself, and typically moves a centre by 0.1 eV, or by 0.3 for an early metal's d and 0.7 for a metal's p."}, "notes": ["Our DFT code projects the states on free atoms' orbitals, made orthogonal by Löwdin's method, and our own script averages over energy, so counts and shares are approximate.", "A shell's centre is the mean energy of the middle 80% of its filled states, over all its element's atoms, and its marks are the means around their 10% and 90% points. Its count includes its share of the bonds, so a formally empty shell has one too.", "Energies are from the Fermi level, and states are counted down to −17 eV. A shell may have gaps between its marks, so its centre is a mean and needn't be a level. Weight in a distant band can pull a mark far out, and the centre too.", "Densities of states are of both spins, and are converged to about 5%, except beside narrow peaks and in dips. Those at the Fermi level are averaged over about 0.1 eV, so beside a steep edge they take in its tail.", "The rest of the states lies in shells that aren't named, such as most elements' outer s, or in no orbital, as between the atoms. Most metals' empty p shells aren't projected on, so their neighbours' counts and shares take in part of that weight.", "The d shell of Sc is wide enough to take in part of the neighbours' states, so its weight in the filled states and at the Fermi level can be too high.", "These states are calculated without spin–orbit coupling, which would split Sn 5p."], "caution": "The crystal's structure or ground state is in some doubt; see the notes after the results.", "structure": {"cell": {"a": 4.647}, "sites": [["Sc", "3c", 0, 0.5, 0.5], ["Sn", "1a", 0, 0, 0], ["B", "1b", 0.5, 0.5, 0.5]], "relaxed_in": "r²SCAN", "starting_structure": "a measured one from the Crystallography Open Database"}, "values": {"filled_shells": {"Sc 3d": {"electrons_per_atom": 1.8, "centre_eV": -1.64, "lower_mark_eV": -5.1, "upper_mark_eV": -0.5}, "Sn 5s": {"electrons_per_atom": 1.5, "centre_eV": -7.35, "lower_mark_eV": -8.1, "upper_mark_eV": -5.8}, "Sn 5p": {"electrons_per_atom": 3.5, "centre_eV": -2.07, "lower_mark_eV": -3.3, "upper_mark_eV": -1.1}, "B 2p": {"electrons_per_atom": 2.8, "centre_eV": -1.5, "lower_mark_eV": -3.2, "upper_mark_eV": -0.6}}, "states_at_the_fermi_level_per_eV_per_atom": 0.24, "mean_states_per_eV_per_atom_in_ranges_from_the_fermi_level": {"−1.5 to 0 eV": 0.84, "−0.3 to 0 eV": 0.25, "0 to 0.3 eV": 0.2, "0 to 1.5 eV": 0.49}, "shares_at_the_fermi_level_percent": {"Sc 3d": 76, "B 2p": 16, "Sn 5p": 2, "the rest": 6}, "states_at_the_fermi_level_per_eV_per_atom_of_its_element": {"Sc 3d": 0.31, "Sn 5s": 0.001, "Sn 5p": 0.024, "B 2p": 0.2}}, "ground_state": {"method": "r²SCAN", "program": "our DFT code", "energy_above_hull_meV_per_atom": 0, "magnetic_order": "none"}, "notes_on_the_results": {"notes": ["Within 1.5 eV of the Fermi level the density of states, per eV and atom and averaged over about 0.1 eV, is highest (1.39) at −1.30 eV. It stays above half of that from −1.73 to −0.68 eV. Within 1.5 eV of the Fermi level it is lowest (0.19) at +0.10 eV.", "The remaining notes are on the crystal's structure and ground state.", "Its volume ends 5% larger than in the measured structure from which it began, which is beyond the usual error."]}, "run_times": {"this_property": ["Our DFT code, r²SCAN single point with density of states (5 atoms, 8×8×8 k-mesh, 14×14×14 k-mesh for the density of states): 9 s on 4 vCPUs (AMD EPYC)."]}}